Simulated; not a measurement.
{"material": "amorphous Si₀.₉Be₀.₁O₁.₉ on Si", "family": "amorphous insulators on silicon, germanium and other cubic channels", "design": {"channel": "Si", "host": "Si", "guest": "Be", "share": 0.1, "nitrogen": 0}, "what": "one periodic stack of amorphous Si₀.₉Be₀.₁O₁.₉ and Si(001), with two interfaces", "formula": "Be4O100Si128", "method": "A stack is periodic, with two abrupt interfaces on Si(001), and has no native oxide, interlayer, hydrogen or fixed charge. The insulator has just enough extra anions to take the electrons of the faces' cut bonds. The insulator was melted and quenched between the faces by the learned potential PET-MAD, with every mass set to 25 u, under restraints that keep the channel whole, its back bonds free of anions, the anions apart and the film unpolarised. Then r²SCAN relaxed it for up to about eight steps at one k-point, with the channel's inner planes held, and lined up the two sides by the potentials at their atoms. The insulator's edges are medians over 6 cells of the glass alone, which PET-MAD quenched and r²SCAN relaxed. They are from PBE0 with 1/ε∞ of exact exchange, in one snapshot of PET-MAD's zero-point and 300 K vibrations. The channel's edges are HSE06's at r²SCAN's lattice, with the valence edge raised as spin–orbit coupling raises r²SCAN's. The code is our DFT code, but for the channel's lattice and spin–orbit shift and the glass's ε∞, which are VASP's.", "check_against_measurements": {"summary": "This method failed its check, against internal photoemission from one group on 12 channels and photoemission from seven groups on silicon. Between channels, a change in the insulator's conduction edge over the channel's valence edge was 0.68 eV off (root mean square), where 0.5 was allowed and predicting no change gives 0.70. A change of insulator was 0.69 eV off for electrons, against 0.64, and 0.87 for holes, against 0.92. Without silica, both were about twice as far off as predicting no change. Against internal photoemission, the conduction edges of insulators other than silica lay 0.5 eV too low on silicon, on average, and 0.5 eV too high on germanium. Barriers for holes were 0.7 eV too high on average, and Al₂O₃'s and HfO₂'s on silicon 0.9 to 2.3 eV too high. Nine of the alloy channels weren't compared, SiGe among them. The channel's gap, which the barrier for electrons subtracts, is unchecked, as are the density, the permittivity and the bonds.", "properties": {}}, "caveats": ["The potential feels no long-range field, and it sets where the ions near the interface end up, and so the interface's dipole. Melting eight pairs again in r²SCAN moved their mean barriers by up to 0.7 eV, and the standard errors leave that out.", "A stack has a gap if r²SCAN gives it over 0.3 eV at its one k-point. The others are averaged in, and the mean is unsound if they are the majority.", "By our own rule, a cell is partly crystallised if its cations' strongest Bragg peak is over half a perfect crystal's. Glassy ones have 0.15 to 0.4 of it, and some lie between.", "The hybrid's gaps of these glasses can miss those of real films by about 2 eV either way. Silica's is 9.9 eV against a measured 8.9 (Afanas'ev and Stesmans, 2000)."], "against_photoemission": "This very pair wasn't compared. In the check's SiO₂ on Si, the insulator's conduction edge over the channel's valence edge is 0.11 eV below the median of 3 series of measurements (whose values span 0.2 eV), and the barrier for holes is 1.13 eV above the median of 5 series of measurements (whose values span 0.5 eV). This design may miss by another amount.", "this_stack": {"electron_barrier_ev": 1.945, "hole_barrier_ev": 6.455, "r2scan_gap_at_one_k_point_ev": 0.197}, "mean_of_all_stacks": {"electron_barrier_ev": 3.124, "hole_barrier_ev": 5.275, "percent_with_a_gap": 60.0}, "partly_crystallised": false, "strongest_bragg_peak_of_the_cations": 0.292, "mean_atom_of_the_channel_faces": {"bonds_to_insulator_anions": 2.125, "bonds_to_insulator_cations": 0.0, "bonds_along_the_face": 0.0, "share_with_under_four_bonds": 0.0}, "largest_force_left_ev_angstrom": 0.111, "quench_ps": 13.8, "structure_from_learned_potential": {"lattice_angstrom": [[10.88, 0.0, 0.0], [0.0, 10.88, 0.0], [0.0, 0.0, 32.549]], "sites_fractional": [["Si", 0.0141, 0.0214, 0.4288], ["Si", 0.2314, 0.2172, 0.4187], ["Si", 0.9826, 0.4911, 0.4173], ["Si", 0.2651, 0.813, 0.4378], ["Si", 0.4906, 0.9778, 0.412], ["Si", 0.8006, 0.2712, 0.4385], ["Si", 0.5216, 0.5344, 0.4209], ["Si", 0.7277, 0.7397, 0.4202], ["Si", 0.1245, 0.3704, 0.3797], ["Si", 0.371, 0.1185, 0.3749], ["Si", 0.1246, 0.877, 0.3845], ["Si", 0.4133, 0.5863, 0.3644], ["Si", 0.5813, 0.4217, 0.3644], ["Si", 0.8698, 0.1318, 0.3847], ["Si", 0.6321, 0.8727, 0.3733], ["Si", 0.8732, 0.6323, 0.378], ["Si", 0.9973, 0.2477, 0.3372], ["Si", 0.2438, 0.9943, 0.3353], ["Si", 0.0035, 0.7539, 0.3376], ["Si", 0.2443, 0.4917, 0.3346], ["Si", 0.4944, 0.2478, 0.3342], ["Si", 0.7553, 0.007, 0.3364], ["Si", 0.5048, 0.753, 0.332], ["Si", 0.7539, 0.5076, 0.3335], ["Si", 0.125, 0.125, 0.2925], ["Si", 0.375, 0.375, 0.2925], ["Si", 0.125, 0.625, 0.2925], ["Si", 0.375, 0.875, 0.2925], ["Si", 0.625, 0.125, 0.2925], ["Si", 0.875, 0.375, 0.2925], ["Si", 0.625, 0.625, 0.2925], ["Si", 0.875, 0.875, 0.2925], ["Si", 0.0, 0.0, 0.2507], ["Si", 0.25, 0.25, 0.2507], ["Si", 0.0, 0.5, 0.2507], ["Si", 0.25, 0.75, 0.2507], ["Si", 0.5, 0.0, 0.2507], ["Si", 0.75, 0.25, 0.2507], ["Si", 0.5, 0.5, 0.2507], ["Si", 0.75, 0.75, 0.2507], ["Si", 0.125, 0.375, 0.2089], ["Si", 0.375, 0.125, 0.2089], ["Si", 0.125, 0.875, 0.2089], ["Si", 0.375, 0.625, 0.2089], ["Si", 0.625, 0.375, 0.2089], ["Si", 0.875, 0.125, 0.2089], ["Si", 0.625, 0.875, 0.2089], ["Si", 0.875, 0.625, 0.2089], ["Si", 0.0, 0.25, 0.1671], ["Si", 0.25, 0.0, 0.1671], ["Si", 0.0, 0.75, 0.1671], ["Si", 0.25, 0.5, 0.1671], ["Si", 0.5, 0.25, 0.1671], ["Si", 0.75, 0.0, 0.1671], ["Si", 0.5, 0.75, 0.1671], ["Si", 0.75, 0.5, 0.1671], ["Si", 0.125, 0.125, 0.1253], ["Si", 0.375, 0.375, 0.1253], ["Si", 0.125, 0.625, 0.1253], ["Si", 0.375, 0.875, 0.1253], ["Si", 0.625, 0.125, 0.1253], ["Si", 0.875, 0.375, 0.1253], ["Si", 0.625, 0.625, 0.1253], ["Si", 0.875, 0.875, 0.1253], ["Si", 0.0005, 0.0005, 0.0804], ["Si", 0.2486, 0.2507, 0.0847], ["Si", 0.993, 0.5081, 0.0855], ["Si", 0.2505, 0.7479, 0.082], ["Si", 0.4992, 0.0015, 0.0872], ["Si", 0.7536, 0.2485, 0.0814], ["Si", 0.5008, 0.4964, 0.084], ["Si", 0.7536, 0.7503, 0.0841], ["Si", 0.1159, 0.3772, 0.0479], ["Si", 0.3813, 0.1292, 0.046], ["Si", 0.1287, 0.8773, 0.0382], ["Si", 0.3756, 0.6124, 0.0413], ["Si", 0.6263, 0.3802, 0.0411], ["Si", 0.8786, 0.1233, 0.0358], ["Si", 0.6249, 0.8784, 0.0476], ["Si", 0.8813, 0.6369, 0.0401], ["Si", 0.9788, 0.2918, 0.9998], ["Si", 0.2915, 0.9812, 0.0045], ["Si", 0.0331, 0.7294, 0.9949], ["Si", 0.2235, 0.5031, 0.004], ["Si", 0.5221, 0.2287, 0.003], ["Si", 0.7216, 0.0111, 0.0005], ["Si", 0.4901, 0.7617, 0.0077], ["Si", 0.7675, 0.496, 0.0016], ["Be", 0.6381, 0.8595, 0.9394], ["O", 0.6108, 0.0531, 0.5358], ["O", 0.6265, 0.6322, 0.4329], ["O", 0.8321, 0.2618, 0.685], ["O", 0.8712, 0.9803, 0.5552], ["O", 0.622, 0.3875, 0.821], ["O", 0.3795, 0.8603, 0.0009], ["O", 0.3884, 0.7205, 0.6281], ["Si", 0.3673, 0.8999, 0.743], ["O", 0.1357, 0.2984, 0.8853], ["O", 0.6477, 0.8058, 0.833], ["Si", 0.7543, 0.1855, 0.7182], ["O", 0.7344, 0.5433, 0.586], ["Si", 0.3808, 0.0167, 0.8374], ["O", 0.1298, 0.6142, 0.9897], ["O", 0.9489, 0.6025, 0.8988], ["O", 0.1669, 0.5138, 0.9072], ["Be", 0.9709, 0.539, 0.6445], ["Si", 0.5897, 0.887, 0.7965], ["Si", 0.1916, 0.8274, 0.5249], ["Si", 0.1734, 0.3787, 0.532], ["O", 0.4546, 0.277, 0.9615], ["O", 0.1018, 0.9269, 0.5458], ["O", 0.0514, 0.5578, 0.4559], ["Si", 0.6569, 0.4165, 0.8685], ["Si", 0.8443, 0.0126, 0.6027], ["O", 0.737, 0.2716, 0.7589], ["O", 0.6539, 0.3223, 0.5884], ["O", 0.5513, 0.0423, 0.4533], ["O", 0.5291, 0.9468, 0.9329], ["O", 0.4749, 0.8293, 0.7688], ["Si", 0.99, 0.0064, 0.5259], ["Si", 0.3608, 0.2064, 0.5042], ["Si", 0.0939, 0.9477, 0.7626], ["O", 0.4983, 0.2615, 0.7639], ["Si", 0.8229, 0.9159, 0.7345], ["O", 0.327, 0.6531, 0.8677], ["O", 0.6132, 0.1487, 0.7043], ["O", 0.9654, 0.8827, 0.749], ["O", 0.2372, 0.4931, 0.5083], ["O", 0.3155, 0.8801, 0.8376], ["O", 0.8716, 0.4023, 0.4347], ["O", 0.8844, 0.4197, 0.6315], ["Si", 0.1417, 0.3968, 0.6266], ["Si", 0.7316, 0.4146, 0.5583], ["O", 0.6971, 0.0159, 0.6107], ["Be", 0.7763, 0.519, 0.6369], ["Si", 0.2829, 0.5138, 0.8746], ["Si", 0.4779, 0.1672, 0.7257], ["O", 0.3717, 0.8486, 0.6953], ["O", 0.8751, 0.6418, 0.6491], ["O", 0.4808, 0.4617, 0.4622], ["O", 0.3112, 0.2493, 0.4598], ["Be", 0.6799, 0.801, 0.5011], ["O", 0.563, 0.7267, 0.9653], ["Si", 0.5324, 0.2774, 0.6101], ["Si", 0.9432, 0.266, 0.5168], ["O", 0.8581, 0.3461, 0.5486], ["Si", 0.3901, 0.9745, 0.9238], ["O", 0.8929, 0.8954, 0.6304], ["O", 0.627, 0.1267, 0.9924], ["O", 0.6562, 0.4455, 0.5176], ["O", 0.5946, 0.3214, 0.9006], ["O", 0.3805, 0.065, 0.8839], ["O", 0.1045, 0.5233, 0.6484], ["O", 0.4118, 0.0408, 0.7387], ["Si", 0.6746, 0.6855, 0.5773], ["Si", 0.4826, 0.3815, 0.9274], ["O", 0.0405, 0.3053, 0.9542], ["O", 0.9992, 0.4559, 0.8353], ["O", 0.8593, 0.2123, 0.4805], ["O", 0.5426, 0.8506, 0.5041], ["O", 0.2995, 0.1131, 0.8106], ["Si", 0.1574, 0.1243, 0.7959], ["O", 0.8896, 0.1491, 0.6172], ["Si", 0.8161, 0.7805, 0.6499], ["O", 0.2466, 0.4031, 0.9667], ["O", 0.2843, 0.3651, 0.6337], ["O", 0.8032, 0.624, 0.8387], ["Si", 0.1475, 0.3766, 0.9285], ["O", 0.6043, 0.4767, 0.7459], ["Si", 0.9155, 0.2736, 0.644], ["O", 0.8775, 0.8205, 0.8759], ["O", 0.7369, 0.5583, 0.9576], ["O", 0.0859, 0.9965, 0.8108], ["Si", 0.401, 0.3445, 0.6612], ["Si", 0.751, 0.7468, 0.8627], ["Si", 0.5734, 0.5207, 0.6997], ["O", 0.9768, 0.9813, 0.4767], ["O", 0.5269, 0.6706, 0.57], ["O", 0.5202, 0.0037, 0.8184], ["O", 0.2671, 0.6673, 0.4517], ["O", 0.7481, 0.9211, 0.9633], ["O", 0.8311, 0.0601, 0.7235], ["O", 0.4893, 0.9067, 0.5915], ["Si", 0.5728, 0.3678, 0.4851], ["Si", 0.1682, 0.6005, 0.4823], ["O", 0.7095, 0.9105, 0.7672], ["Si", 0.4276, 0.7753, 0.5813], ["O", 0.4396, 0.4645, 0.6866], ["O", 0.787, 0.8225, 0.6971], ["O", 0.4967, 0.1396, 0.6013], ["O", 0.3134, 0.8464, 0.9158], ["Si", 0.8923, 0.5225, 0.8611], ["O", 0.9997, 0.7797, 0.949], ["O", 0.7595, 0.8068, 0.4622], ["O", 0.4, 0.863, 0.4261], ["O", 0.1314, 0.0886, 0.7469], ["O", 0.6811, 0.7414, 0.908], ["O", 0.0136, 0.1504, 0.5368], ["O", 0.1017, 0.2553, 0.8072], ["O", 0.6585, 0.2981, 0.452], ["O", 0.8625, 0.3829, 0.9949], ["O", 0.7392, 0.7494, 0.5404], ["O", 0.3027, 0.0417, 0.9589], ["Si", 0.6159, 0.6114, 0.9325], ["O", 0.3776, 0.4142, 0.8938], ["O", 0.123, 0.4092, 0.5775], ["O", 0.2661, 0.2628, 0.5376], ["O", 0.6738, 0.493, 0.6669], ["O", 0.064, 0.2818, 0.6464], ["O", 0.3873, 0.0606, 0.5107], ["O", 0.8042, 0.4108, 0.8755], ["O", 0.3055, 0.7926, 0.5554], ["Si", 0.9881, 0.7476, 0.9001], ["O", 0.1218, 0.1264, 0.4355], ["Si", 0.1163, 0.3648, 0.84], ["O", 0.3888, 0.229, 0.6915], ["O", 0.4916, 0.2756, 0.5126], ["Si", 0.5215, 0.9945, 0.4996], ["Si", 0.2648, 0.7886, 0.8735], ["Si", 0.5763, 0.0239, 0.5828], ["O", 0.1205, 0.6996, 0.5162], ["O", 0.5119, 0.5091, 0.9516], ["O", 0.2358, 0.4516, 0.832], ["O", 0.2243, 0.8716, 0.755], ["O", 0.0549, 0.3528, 0.5031], ["O", 0.2312, 0.883, 0.4808], ["Si", 0.4382, 0.7422, 0.6723], ["O", 0.5355, 0.6697, 0.6981], ["Si", 0.6165, 0.3506, 0.7735], ["O", 0.6079, 0.5496, 0.8844], ["O", 0.1164, 0.774, 0.8762], ["O", 0.6909, 0.7525, 0.6227]]}, "structure_after_r2scan": {"lattice_angstrom": [[10.88, 0.0, 0.0], [0.0, 10.88, 0.0], [0.0, 0.0, 32.549]], "sites_fractional": [["Si", 0.0163, 0.0208, 0.4267], ["Si", 0.2324, 0.2152, 0.4169], ["Si", 0.9816, 0.487, 0.4153], ["Si", 0.2633, 0.8085, 0.4345], ["Si", 0.4887, 0.974, 0.41], ["Si", 0.8007, 0.2664, 0.4365], ["Si", 0.5267, 0.5338, 0.4208], ["Si", 0.7287, 0.74, 0.4192], ["Si", 0.1269, 0.3699, 0.379], ["Si", 0.3723, 0.1181, 0.3739], ["Si", 0.1234, 0.8759, 0.3827], ["Si", 0.4159, 0.5841, 0.3648], ["Si", 0.5826, 0.4217, 0.3646], ["Si", 0.87, 0.1289, 0.3834], ["Si", 0.6326, 0.871, 0.3723], ["Si", 0.8735, 0.6317, 0.3776], ["Si", 0.998, 0.2471, 0.3366], ["Si", 0.2441, 0.9943, 0.3345], ["Si", 0.0025, 0.7523, 0.3365], ["Si", 0.2457, 0.4928, 0.3343], ["Si", 0.4955, 0.2487, 0.3338], ["Si", 0.7547, 0.0055, 0.3354], ["Si", 0.5038, 0.7516, 0.3317], ["Si", 0.7541, 0.5074, 0.3331], ["Si", 0.125, 0.125, 0.2925], ["Si", 0.375, 0.375, 0.2925], ["Si", 0.125, 0.625, 0.2925], ["Si", 0.375, 0.875, 0.2925], ["Si", 0.625, 0.125, 0.2925], ["Si", 0.875, 0.375, 0.2925], ["Si", 0.625, 0.625, 0.2925], ["Si", 0.875, 0.875, 0.2925], ["Si", 0.0, 0.0, 0.2507], ["Si", 0.25, 0.25, 0.2507], ["Si", 0.0, 0.5, 0.2507], ["Si", 0.25, 0.75, 0.2507], ["Si", 0.5, 0.0, 0.2507], ["Si", 0.75, 0.25, 0.2507], ["Si", 0.5, 0.5, 0.2507], ["Si", 0.75, 0.75, 0.2507], ["Si", 0.125, 0.375, 0.2089], ["Si", 0.375, 0.125, 0.2089], ["Si", 0.125, 0.875, 0.2089], ["Si", 0.375, 0.625, 0.2089], ["Si", 0.625, 0.375, 0.2089], ["Si", 0.875, 0.125, 0.2089], ["Si", 0.625, 0.875, 0.2089], ["Si", 0.875, 0.625, 0.2089], ["Si", 0.0, 0.25, 0.1671], ["Si", 0.25, 0.0, 0.1671], ["Si", 0.0, 0.75, 0.1671], ["Si", 0.25, 0.5, 0.1671], ["Si", 0.5, 0.25, 0.1671], ["Si", 0.75, 0.0, 0.1671], ["Si", 0.5, 0.75, 0.1671], ["Si", 0.75, 0.5, 0.1671], ["Si", 0.125, 0.125, 0.1253], ["Si", 0.375, 0.375, 0.1253], ["Si", 0.125, 0.625, 0.1253], ["Si", 0.375, 0.875, 0.1253], ["Si", 0.625, 0.125, 0.1253], ["Si", 0.875, 0.375, 0.1253], ["Si", 0.625, 0.625, 0.1253], ["Si", 0.875, 0.875, 0.1253], ["Si", 0.0003, 0.9998, 0.0802], ["Si", 0.2485, 0.2504, 0.0844], ["Si", 0.9934, 0.5075, 0.0851], ["Si", 0.2508, 0.747, 0.0818], ["Si", 0.4996, 0.0006, 0.0868], ["Si", 0.7537, 0.248, 0.0812], ["Si", 0.5012, 0.4957, 0.0836], ["Si", 0.7533, 0.7503, 0.0837], ["Si", 0.1145, 0.3755, 0.0471], ["Si", 0.3799, 0.1274, 0.0452], ["Si", 0.128, 0.8752, 0.0374], ["Si", 0.3745, 0.6108, 0.0406], ["Si", 0.6258, 0.3772, 0.0404], ["Si", 0.8764, 0.1213, 0.035], ["Si", 0.6246, 0.8775, 0.0465], ["Si", 0.8796, 0.6345, 0.0391], ["Si", 0.9764, 0.2892, 0.9998], ["Si", 0.2918, 0.9781, 0.0039], ["Si", 0.0324, 0.7259, 0.9945], ["Si", 0.2211, 0.5024, 0.0033], ["Si", 0.5221, 0.2249, 0.0024], ["Si", 0.7194, 0.0095, 0.999], ["Si", 0.4894, 0.7601, 0.0072], ["Si", 0.7675, 0.4919, 0.0007], ["Be", 0.6346, 0.8563, 0.9387], ["O", 0.6095, 0.0462, 0.5349], ["O", 0.6294, 0.6336, 0.4342], ["O", 0.8341, 0.2534, 0.6839], ["O", 0.874, 0.9733, 0.5536], ["O", 0.6213, 0.3802, 0.8202], ["O", 0.3813, 0.859, 0.9971], ["O", 0.3884, 0.7129, 0.6265], ["Si", 0.3646, 0.8903, 0.7423], ["O", 0.1351, 0.2899, 0.885], ["O", 0.649, 0.7953, 0.8305], ["Si", 0.7527, 0.1782, 0.7167], ["O", 0.7362, 0.535, 0.5849], ["Si", 0.3758, 0.0075, 0.8367], ["O", 0.1295, 0.612, 0.9863], ["O", 0.9448, 0.5967, 0.8985], ["O", 0.16, 0.5049, 0.9047], ["Be", 0.9717, 0.5304, 0.6444], ["Si", 0.5856, 0.8774, 0.7958], ["Si", 0.194, 0.8216, 0.5226], ["Si", 0.1754, 0.3757, 0.53], ["O", 0.4512, 0.274, 0.9612], ["O", 0.1049, 0.9217, 0.5435], ["O", 0.0457, 0.5518, 0.4554], ["Si", 0.6537, 0.4117, 0.8686], ["Si", 0.8466, 0.0037, 0.6013], ["O", 0.7361, 0.2608, 0.7578], ["O", 0.6549, 0.3144, 0.5883], ["O", 0.5483, 0.0361, 0.4522], ["O", 0.5262, 0.9409, 0.928], ["O", 0.4715, 0.8183, 0.7678], ["Si", 0.9922, 0.0003, 0.5238], ["Si", 0.3628, 0.2027, 0.5026], ["Si", 0.0897, 0.9413, 0.7622], ["O", 0.4982, 0.2535, 0.7622], ["Si", 0.8185, 0.9077, 0.7335], ["O", 0.3217, 0.646, 0.8657], ["O", 0.6109, 0.1487, 0.7008], ["O", 0.9614, 0.8767, 0.7477], ["O", 0.2369, 0.4897, 0.5057], ["O", 0.3106, 0.8712, 0.8357], ["O", 0.8695, 0.398, 0.4318], ["O", 0.8853, 0.4118, 0.6313], ["Si", 0.1439, 0.3901, 0.6247], ["Si", 0.7354, 0.4052, 0.5578], ["O", 0.6991, 0.0058, 0.609], ["Be", 0.7763, 0.5112, 0.6358], ["Si", 0.2785, 0.5068, 0.8736], ["Si", 0.4768, 0.1586, 0.7246], ["O", 0.3693, 0.8359, 0.6947], ["O", 0.8751, 0.6328, 0.6481], ["O", 0.4872, 0.4619, 0.4628], ["O", 0.3136, 0.2459, 0.4583], ["Be", 0.6792, 0.7961, 0.4991], ["O", 0.5602, 0.7254, 0.9639], ["Si", 0.5394, 0.2656, 0.6123], ["Si", 0.9445, 0.2602, 0.516], ["O", 0.863, 0.3369, 0.55], ["Si", 0.3855, 0.9688, 0.923], ["O", 0.8944, 0.8858, 0.6287], ["O", 0.6245, 0.1238, 0.9886], ["O", 0.6645, 0.433, 0.5163], ["O", 0.5889, 0.3174, 0.8998], ["O", 0.372, 0.0586, 0.8824], ["O", 0.1056, 0.5145, 0.6474], ["O", 0.4154, 0.0291, 0.736], ["Si", 0.6753, 0.6766, 0.5754], ["Si", 0.4772, 0.3778, 0.9271], ["O", 0.0425, 0.2943, 0.9541], ["O", 0.9955, 0.4473, 0.8348], ["O", 0.8581, 0.2121, 0.4798], ["O", 0.5411, 0.8446, 0.5032], ["O", 0.2974, 0.1021, 0.8077], ["Si", 0.1536, 0.1173, 0.7956], ["O", 0.8899, 0.1406, 0.6162], ["Si", 0.8166, 0.772, 0.6487], ["O", 0.2465, 0.4043, 0.965], ["O", 0.2875, 0.3577, 0.6315], ["O", 0.8032, 0.6163, 0.8373], ["Si", 0.1457, 0.3697, 0.9286], ["O", 0.608, 0.4654, 0.7441], ["Si", 0.9174, 0.2652, 0.643], ["O", 0.876, 0.8134, 0.874], ["O", 0.7326, 0.5531, 0.9565], ["O", 0.0824, 0.9889, 0.8102], ["Si", 0.399, 0.3332, 0.6612], ["Si", 0.7498, 0.7383, 0.862], ["Si", 0.5735, 0.5101, 0.6986], ["O", 0.9788, 0.9782, 0.4747], ["O", 0.5274, 0.661, 0.5685], ["O", 0.5153, 0.9942, 0.8168], ["O", 0.2602, 0.6622, 0.4478], ["O", 0.7444, 0.9207, 0.961], ["O", 0.8254, 0.0504, 0.7203], ["O", 0.4907, 0.8973, 0.5903], ["Si", 0.5762, 0.3615, 0.4835], ["Si", 0.1654, 0.5963, 0.4797], ["O", 0.7018, 0.9041, 0.7646], ["Si", 0.4281, 0.7665, 0.5796], ["O", 0.4394, 0.4528, 0.6862], ["O", 0.786, 0.8145, 0.6955], ["O", 0.4996, 0.1301, 0.6018], ["O", 0.3084, 0.841, 0.9143], ["Si", 0.89, 0.5155, 0.8612], ["O", 0.9972, 0.7766, 0.9482], ["O", 0.76, 0.8107, 0.4609], ["O", 0.399, 0.8572, 0.423], ["O", 0.1252, 0.0823, 0.7464], ["O", 0.6787, 0.7366, 0.9066], ["O", 0.0153, 0.1438, 0.5352], ["O", 0.0991, 0.2484, 0.8068], ["O", 0.6575, 0.2899, 0.4497], ["O", 0.8628, 0.3813, 0.9903], ["O", 0.7383, 0.7389, 0.5379], ["O", 0.2996, 0.0377, 0.9575], ["Si", 0.6124, 0.6086, 0.9322], ["O", 0.3744, 0.4082, 0.8922], ["O", 0.1272, 0.408, 0.5757], ["O", 0.2686, 0.2607, 0.536], ["O", 0.6699, 0.4819, 0.664], ["O", 0.0662, 0.2737, 0.6434], ["O", 0.3865, 0.0566, 0.51], ["O", 0.801, 0.4035, 0.8745], ["O", 0.3071, 0.7845, 0.5533], ["Si", 0.9849, 0.742, 0.8999], ["O", 0.1237, 0.1249, 0.4348], ["Si", 0.1135, 0.3574, 0.8404], ["O", 0.3828, 0.217, 0.6908], ["O", 0.4944, 0.2697, 0.511], ["Si", 0.5195, 0.9886, 0.4983], ["Si", 0.2599, 0.7812, 0.8727], ["Si", 0.5774, 0.0142, 0.5816], ["O", 0.1201, 0.6955, 0.5139], ["O", 0.5055, 0.5082, 0.9493], ["O", 0.2324, 0.4437, 0.8306], ["O", 0.2199, 0.8662, 0.7528], ["O", 0.0558, 0.3471, 0.502], ["O", 0.2353, 0.8767, 0.4787], ["Si", 0.4353, 0.731, 0.6713], ["O", 0.535, 0.6583, 0.696], ["Si", 0.6167, 0.3415, 0.7733], ["O", 0.6069, 0.5464, 0.8828], ["O", 0.1117, 0.7663, 0.8745], ["O", 0.6934, 0.7442, 0.6206]]}, "definitions": "The barrier for holes is the channel's valence edge less the insulator's, and that for electrons is the insulator's conduction edge less the channel's. By our own rule, the glass's valence edge passes over one filled level for every 20 anions, which in oxides usually puts it 0.2 to 0.7 eV under the highest, and with nitrogen can put it further. Its conduction edge passes over up to as many empty levels that are spread over fewer than ten atoms.", "run_times": ["r²SCAN and HSE06 on the channel's crystal in our DFT code (8 atoms): 26 s on 16 vCPUs (Intel Xeon).", "melt, quench and vibrations of the glass with PET-MAD, 6 runs (116 atoms): 2,391 to 2,605 s each on 4 vCPUs (AMD EPYC).", "r²SCAN relaxation of the glass in our DFT code, 6 runs (116 atoms): 122 to 390 s each on 16 vCPUs (AMD EPYC, Intel Xeon).", "levels of the glass in our DFT code, once with HSE06 and twice with dielectric-dependent PBE0, 6 runs (116 atoms): 245 to 318 s each on 16 vCPUs (AMD EPYC, Intel Xeon).", "melt and quench of the insulator on the channel with PET-MAD, 10 runs (232 atoms): 1,184 to 1,641 s each on 16 vCPUs (AMD EPYC).", "r²SCAN relaxation of the stack in our DFT code, 10 runs (232 atoms): 97 to 376 s each on 16 vCPUs (AMD EPYC, Intel Xeon)."]}